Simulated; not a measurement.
{"formula": "NaDy(SO4)2·H2O", "space_group": "P3_121", "property": "Raman spectrum", "method": {"name": "harmonic modes at Γ, from force constants, Born charges and Raman tensors by perturbation theory in r²SCAN, with Placzek's formula for a powder's areas at 532 nm and 300 K, off resonance", "program": "Our DFT code, with our own scripts for the modes, their symmetries and their areas", "known_error": "In our tests on 40 insulators, half of 110 measured Raman lines were met within 1.4%, and nine in ten within 7%; none of those crystals had an imaginary mode at Γ."}, "notes": ["Strongest means of largest area. Widths aren't calculated, and a narrow line may stand taller.", "A mode whose frequency is imaginary or zero has no Raman strength.", "Only a few kinds of bond are examined in naming a mode's motion, so it may also stretch others.", "Polar modes are given at their transverse frequencies, with only the Raman area that is scattered within about 15 cm⁻¹ of those. Their longitudinal and oblique waves scatter at other frequencies, and are left out of the lines, the total and the shares.", "A negative frequency is an imaginary one.", "Our tests of these vibrations against measurement had no crystal with a partly filled 4f shell in the core.", "Stability away from Γ wasn't calculated.", "The remaining notes are on the crystal's structure and ground state.", "Dy is calculated as trivalent, with its 4f electrons held in the core, so their moment and levels are left out. Its PAW file is pslibrary's, regenerated with an added f projector that was set by agreement with VASP.", "The gap in r²SCAN is usually too narrow, but the 4f levels that are left out, above all Pr's and Tb's, can really lie inside a wide gap, and make the real one narrower still."], "caution": "Some of these results are doubtful; see the notes after them.", "structure": {"cell": {"a": 6.827, "c": 12.661}, "sites": [["Na", "3a", 0.4739, 0, "1/3"], ["Dy", "3b", 0.4374, 0, "5/6"], ["H", "6c", 0.0406, 0.9503, 0.5442], ["S", "6c", 0.0142, 0.4572, 0.4069], ["O", "3b", 0.089, 0, "5/6"], ["O", "6c", 0.1254, 0.3839, -0.0043], ["O", "6c", 0.1331, 0.6496, 0.3332], ["O", "6c", 0.1284, 0.6214, 0.8508], ["O", "6c", 0.1736, 0.4148, 0.4677]], "relaxed_in": "r²SCAN", "starting_structure": "a calculated one from the Materials Project"}, "values": {"lines_allowed_by_symmetry": 65, "strongest_line_cm-1": null, "strongest_line_percent_of_area": null, "strongest_line_efficiency_1e-9_per_cm_per_sr": null, "total_efficiency_1e-9_per_cm_per_sr": null, "lines": [{"frequency_cm-1": -89, "symmetry": "E", "area_percent_of_strongest": null, "kinetic_energy_and_motion": "O 60%, H 35%; shifts H₂O groups"}, {"frequency_cm-1": 59, "symmetry": "E", "area_percent_of_strongest": null, "kinetic_energy_and_motion": "O 47%, Dy 42%"}, {"frequency_cm-1": 69, "symmetry": "A1", "area_percent_of_strongest": null, "kinetic_energy_and_motion": "Dy 59%, O 28%"}, {"frequency_cm-1": 79, "symmetry": "E", "area_percent_of_strongest": null, "kinetic_energy_and_motion": "O 46%, Dy 35%"}, {"frequency_cm-1": 105, "symmetry": "E", "area_percent_of_strongest": null, "kinetic_energy_and_motion": "O 67%, Na 18%"}, {"frequency_cm-1": 112, "symmetry": "A1", "area_percent_of_strongest": null, "kinetic_energy_and_motion": "O 45%, S 25%, Na 19%; shifts SO₄ groups"}, {"frequency_cm-1": 118, "symmetry": "E", "area_percent_of_strongest": null, "kinetic_energy_and_motion": "O 77%, Na 20%; turns SO₄ groups"}, {"frequency_cm-1": 125, "symmetry": "E", "area_percent_of_strongest": null, "kinetic_energy_and_motion": "O 37%, Na 26%, Dy 20%"}, {"frequency_cm-1": 134, "symmetry": "A1", "area_percent_of_strongest": null, "kinetic_energy_and_motion": "O 47%, Na 30%"}, {"frequency_cm-1": 134, "symmetry": "E", "area_percent_of_strongest": null, "kinetic_energy_and_motion": "O 56%, Dy 30%"}, {"frequency_cm-1": 144, "symmetry": "E", "area_percent_of_strongest": null, "kinetic_energy_and_motion": "O 35%, Na 33%, Dy 26%"}, {"frequency_cm-1": 147, "symmetry": "E", "area_percent_of_strongest": null, "kinetic_energy_and_motion": "Na 43%, O 38%"}, {"frequency_cm-1": 159, "symmetry": "E", "area_percent_of_strongest": null, "kinetic_energy_and_motion": "O 48%, Dy 26%"}, {"frequency_cm-1": 161, "symmetry": "A1", "area_percent_of_strongest": null, "kinetic_energy_and_motion": "O 78%, S 19%; shifts SO₄ groups"}, {"frequency_cm-1": 168, "symmetry": "A1", "area_percent_of_strongest": null, "kinetic_energy_and_motion": "O 83%; turns SO₄ groups"}, {"frequency_cm-1": 176, "symmetry": "E", "area_percent_of_strongest": null, "kinetic_energy_and_motion": "O 75%"}, {"frequency_cm-1": 187, "symmetry": "E", "area_percent_of_strongest": null, "kinetic_energy_and_motion": "O 54%, Na 36%"}, {"frequency_cm-1": 194, "symmetry": "A1", "area_percent_of_strongest": null, "kinetic_energy_and_motion": "O 49%, Na 35%"}, {"frequency_cm-1": 197, "symmetry": "E", "area_percent_of_strongest": null, "kinetic_energy_and_motion": "O 60%, S 21%; shifts SO₄ groups"}, {"frequency_cm-1": 201, "symmetry": "E", "area_percent_of_strongest": null, "kinetic_energy_and_motion": "O 80%; turns SO₄ groups"}, {"frequency_cm-1": 208, "symmetry": "A1", "area_percent_of_strongest": null, "kinetic_energy_and_motion": "O 87%; turns SO₄ groups"}, {"frequency_cm-1": 210, "symmetry": "E", "area_percent_of_strongest": null, "kinetic_energy_and_motion": "O 76%"}, {"frequency_cm-1": 218, "symmetry": "A1", "area_percent_of_strongest": null, "kinetic_energy_and_motion": "O 86%; turns SO₄ groups"}, {"frequency_cm-1": 224, "symmetry": "E", "area_percent_of_strongest": null, "kinetic_energy_and_motion": "O 63%, S 17%"}, {"frequency_cm-1": 230, "symmetry": "E", "area_percent_of_strongest": null, "kinetic_energy_and_motion": "O 68%"}, {"frequency_cm-1": 239, "symmetry": "E", "area_percent_of_strongest": null, "kinetic_energy_and_motion": "O 71%"}, {"frequency_cm-1": 243, "symmetry": "E", "area_percent_of_strongest": null, "kinetic_energy_and_motion": "O 55%, Na 37%"}, {"frequency_cm-1": 317, "symmetry": "A1", "area_percent_of_strongest": null, "kinetic_energy_and_motion": "O 81%; shifts H₂O groups"}, {"frequency_cm-1": 317, "symmetry": "E", "area_percent_of_strongest": null, "kinetic_energy_and_motion": "O 82%; shifts H₂O groups"}, {"frequency_cm-1": 341, "symmetry": "E", "area_percent_of_strongest": null, "kinetic_energy_and_motion": "H 78%, O 19%; turns H₂O groups"}, {"frequency_cm-1": 410, "symmetry": "E", "area_percent_of_strongest": null, "kinetic_energy_and_motion": "H 63%, O 35%; turns H₂O groups"}, {"frequency_cm-1": 419, "symmetry": "E", "area_percent_of_strongest": null, "kinetic_energy_and_motion": "O 70%, H 29%; bends SO₄ groups"}, {"frequency_cm-1": 428, "symmetry": "A1", "area_percent_of_strongest": null, "kinetic_energy_and_motion": "H 89%; turns H₂O groups"}, {"frequency_cm-1": 439, "symmetry": "E", "area_percent_of_strongest": null, "kinetic_energy_and_motion": "O 94%; bends SO₄ groups"}, {"frequency_cm-1": 446, "symmetry": "A1", "area_percent_of_strongest": null, "kinetic_energy_and_motion": "O 98%; bends SO₄ groups"}, {"frequency_cm-1": 452, "symmetry": "E", "area_percent_of_strongest": null, "kinetic_energy_and_motion": "H 65%, O 33%; turns H₂O groups"}, {"frequency_cm-1": 482, "symmetry": "A1", "area_percent_of_strongest": null, "kinetic_energy_and_motion": "O 99%; bends SO₄ groups"}, {"frequency_cm-1": 484, "symmetry": "E", "area_percent_of_strongest": null, "kinetic_energy_and_motion": "O 97%; bends SO₄ groups"}, {"frequency_cm-1": 505, "symmetry": "E", "area_percent_of_strongest": null, "kinetic_energy_and_motion": "O 98%; bends SO₄ groups"}, {"frequency_cm-1": 585, "symmetry": "E", "area_percent_of_strongest": null, "kinetic_energy_and_motion": "O 75%, S 24%; bends SO₄ groups"}, {"frequency_cm-1": 585, "symmetry": "A1", "area_percent_of_strongest": null, "kinetic_energy_and_motion": "O 73%, S 26%; bends SO₄ groups"}, {"frequency_cm-1": 596, "symmetry": "A1", "area_percent_of_strongest": null, "kinetic_energy_and_motion": "O 78%, S 22%; bends SO₄ groups"}, {"frequency_cm-1": 598, "symmetry": "E", "area_percent_of_strongest": null, "kinetic_energy_and_motion": "O 78%, S 21%; bends SO₄ groups"}, {"frequency_cm-1": 608, "symmetry": "E", "area_percent_of_strongest": null, "kinetic_energy_and_motion": "O 79%, S 20%; bends SO₄ groups"}, {"frequency_cm-1": 617, "symmetry": "E", "area_percent_of_strongest": null, "kinetic_energy_and_motion": "O 77%, S 21%; bends SO₄ groups"}, {"frequency_cm-1": 662, "symmetry": "E", "area_percent_of_strongest": null, "kinetic_energy_and_motion": "O 75%, S 24%; bends SO₄ groups"}, {"frequency_cm-1": 671, "symmetry": "A1", "area_percent_of_strongest": null, "kinetic_energy_and_motion": "O 76%, S 23%; bends SO₄ groups"}, {"frequency_cm-1": 674, "symmetry": "E", "area_percent_of_strongest": null, "kinetic_energy_and_motion": "O 80%, S 18%; bends SO₄ groups"}, {"frequency_cm-1": 1006, "symmetry": "E", "area_percent_of_strongest": null, "kinetic_energy_and_motion": "O 99%; stretches S–O symmetrically"}, {"frequency_cm-1": 1009, "symmetry": "E", "area_percent_of_strongest": null, "kinetic_energy_and_motion": "O 99%; stretches S–O symmetrically"}, {"frequency_cm-1": 1015, "symmetry": "A1", "area_percent_of_strongest": null, "kinetic_energy_and_motion": "O 98%; stretches S–O symmetrically"}, {"frequency_cm-1": 1096, "symmetry": "A1", "area_percent_of_strongest": null, "kinetic_energy_and_motion": "O 58%, S 42%; stretches S–O antisymmetrically"}, {"frequency_cm-1": 1096, "symmetry": "E", "area_percent_of_strongest": null, "kinetic_energy_and_motion": "O 57%, S 42%; stretches S–O antisymmetrically"}, {"frequency_cm-1": 1102, "symmetry": "E", "area_percent_of_strongest": null, "kinetic_energy_and_motion": "O 56%, S 43%; stretches S–O antisymmetrically"}, {"frequency_cm-1": 1119, "symmetry": "A1", "area_percent_of_strongest": null, "kinetic_energy_and_motion": "O 57%, S 42%; stretches S–O antisymmetrically"}, {"frequency_cm-1": 1135, "symmetry": "E", "area_percent_of_strongest": null, "kinetic_energy_and_motion": "O 57%, S 43%; stretches S–O antisymmetrically"}, {"frequency_cm-1": 1145, "symmetry": "E", "area_percent_of_strongest": null, "kinetic_energy_and_motion": "O 56%, S 44%; stretches S–O antisymmetrically"}, {"frequency_cm-1": 1145, "symmetry": "A1", "area_percent_of_strongest": null, "kinetic_energy_and_motion": "O 56%, S 44%; stretches S–O antisymmetrically"}, {"frequency_cm-1": 1167, "symmetry": "E", "area_percent_of_strongest": null, "kinetic_energy_and_motion": "O 56%, S 43%; stretches S–O antisymmetrically"}, {"frequency_cm-1": 1230, "symmetry": "E", "area_percent_of_strongest": null, "kinetic_energy_and_motion": "O 55%, S 44%; stretches S–O antisymmetrically"}, {"frequency_cm-1": 1598, "symmetry": "E", "area_percent_of_strongest": null, "kinetic_energy_and_motion": "H 91%; bends H₂O groups"}, {"frequency_cm-1": 1605, "symmetry": "A1", "area_percent_of_strongest": null, "kinetic_energy_and_motion": "H 91%; bends H₂O groups"}, {"frequency_cm-1": 3729, "symmetry": "A1", "area_percent_of_strongest": null, "kinetic_energy_and_motion": "H 96%; stretches O–H symmetrically"}, {"frequency_cm-1": 3732, "symmetry": "E", "area_percent_of_strongest": null, "kinetic_energy_and_motion": "H 96%; stretches O–H symmetrically"}, {"frequency_cm-1": 3806, "symmetry": "E", "area_percent_of_strongest": null, "kinetic_energy_and_motion": "H 93%; stretches O–H antisymmetrically"}], "optical_modes_by_where_symmetry_allows_them": {"Raman": "21A1", "infrared": "23A2", "Raman and infrared": "44E"}, "mean_electronic_permittivity": 2.56}, "ground_state": {"method": "r²SCAN", "program": "our DFT code", "energy_above_hull_meV_per_atom": 0, "magnetic_order_without_4f_moments": "none"}, "notes_on_the_results": {"notes": ["By the unsettled areas, the line of largest area above 50 cm⁻¹, at 1015 cm⁻¹ and of symmetry A1, has an efficiency of 69.8 × 10⁻⁹ per cm and steradian, and 32% of the area of all the transverse lines above 50 cm⁻¹. Together, they have 220 × 10⁻⁹ per cm and steradian.", "No strongest line or area counts as a value, since the structure is unstable as calculated.", "In the vibration at 1015 cm⁻¹, with the largest move of an atom taken as 0.1 Å, the first-order changes of length include +0.07 to +0.11 Å for S–O (1.47 to 1.49 Å long), −0.07 to 0.00 Å for Dy–O (2.36 to 2.46 Å long, and changing most at 2.39) and −0.07 to −0.02 Å for Na–O (2.36 to 2.52 Å long, and changing most at 2.40).", "For the three strongest lines by the unsettled areas, the sites with at least 15% of the kinetic energy are: O2 (35%), O3 (22%), O4 (21%) and O5 (21%) in the A1 line at 1015 cm⁻¹; H (96%) in the A1 line at 3729 cm⁻¹; S (43%) and O4 (29%) in the E line at 1167 cm⁻¹. An element's sites are numbered in the structure's order.", "An imaginary frequency means that in r²SCAN the crystal would distort along that vibration. Moving the atoms along the vibration at 138i cm⁻¹ would lower the space group to P3_1.", "An imaginary mode, A2 at 138i cm⁻¹, isn't Raman-active, and so isn't among the lines."]}, "run_times": {"this_property": ["Our DFT code, r²SCAN DFPT Γ-point phonons, permittivity and Born charges with their ground state (45 atoms, 36 k-points): 84 min on 16 vCPUs (Intel Xeon).", "Our DFT code, r²SCAN DFPT Raman tensors and χ⁽²⁾ with their ground state (45 atoms, 18 k-points): 48 min on 16 vCPUs (Intel Xeon).", "Together these used 35 vCPU-hours."]}}